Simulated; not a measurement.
{"formula": "AuSbI4", "space_group": "C2/c", "property": "Bader charges", "method": {"name": "r²SCAN+rVV10, with Bader's analysis of the density", "program": "our DFT code", "known_error": "In our tests on over 100 crystals, our DFT code's and VASP's mean charges of an element differed by 0.01 e in the median, and by about 0.3 e at most, in perchlorates, where our DFT code's match a calculation with all the electrons."}, "notes": ["Sites are numbered by element in the order of the structure's list, and are given only where an element's atoms differ by 0.05 e or more.", "A Bader charge is not an oxidation state: in a salt it's usually smaller, and in an alloy it also counts how the atoms share the space.", "Our own script averages the atoms' charges, and gives any maximum of the density on a bond between two like atoms of a non-metal or metalloid to those atoms.", "The values leave out spin–orbit coupling.", "The remaining notes are on the crystal's structure and ground state.", "In our tests on compounds of Rh, Ir, Pd, Pt or Au with oxygen or a halogen, the gap in r²SCAN+rVV10 was typically 30 to 50% narrower than HSE06's, which may itself be too wide.", "With spin–orbit coupling a gap in r²SCAN+rVV10 is usually too narrow, so it needn't be nearer the real one than the gap without."], "values": {"mean_charges_e": {"Au": 0.0, "Sb": 1.03, "I": -0.26}, "charges_of_unlike_sites_e": {"I1": -0.34, "I2": -0.18}, "mean_basin_volumes_Å3": {"Au": 33.4, "Sb": 23.2, "I": 46.2}}, "structure": {"cell": {"a": 7.059, "b": 20.969, "c": 7.397, "beta": 95.09}, "sites": [["Au", "4e", 0, 0.1538, 0.25], ["Sb", "4e", 0, 0.552, 0.25], ["I", "8f", 0.2497, 0.4494, 0.4392], ["I", "8f", 0.2286, 0.3435, 0.9583]], "relaxed_in": "r²SCAN+rVV10", "starting_structure": "a calculated one from the Alexandria database"}, "ground_state": {"method": "r²SCAN+rVV10", "program": "our DFT code", "energy_above_hull_meV_per_atom": 81, "magnetic_order": "none"}, "notes_on_the_results": {"notes": ["The basins leave out 11% of the cell, where the density is under 0.001 electrons per bohr³."]}, "run_times": {"this_property": ["Our DFT code, r²SCAN+rVV10 single point with Bader charges (12 atoms, 72 k-points): 53 s on 16 vCPUs (Intel Xeon)."]}}